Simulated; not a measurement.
{"formula": "La2Ga3Si", "space_group": "P-6m2", "property": "optical response and colour of a metal", "method": {"name": "r²SCAN", "program": "dft", "known_error": "In our tests on 21 metals, its reflectance near 633 nm missed the measured one by 4 percentage points in the median, but by 19 to 28 in copper, TiN and AuAl₂, and in an earlier test by 38 in VN."}, "notes": ["The spectrum is that of independent particles, without local fields or spin–orbit coupling. The free electrons' damping isn't calculated, but taken as 0.1 eV. The transitions between bands are smeared by 0.1 eV, and their lifetimes, which would smooth peaks and dips, are left out.", "A reflectance is a flat surface's at normal incidence, and the colour is that of its mirror reflection in daylight. They and ε are means over polarisations. The film is free-standing and has that mean ε, and the sunlight is AM1.5G. The sphere is far smaller than the wavelength, and a value for a range is a mean over photon energy.", "r²SCAN misplaces the f levels of La, so the transitions from or to them are unreliable.", "The lowest plasmon is taken as the first energy at which ε₁ rises through zero with an ε₂ under 2, or under 5 if that zero is sharp. The strongest peak of energy loss can lie far higher. Over 8 eV ε₁ often grazes zero, so the plasmon can be many eV wide, and another zero could have counted. Its energy hasn't been tested against measurement."], "values": {"unscreened_plasma_energy_of_free_electrons_eV": 3.83, "least_unscreened_plasma_energy_over_polarisations_eV": 3.11, "polarisation_of_plasmon_and_onset": "across c", "lowest_plasmon_eV": 13.23, "interband_onset_eV": null, "reflectance_percent": {"450 nm": 48, "550 nm": 49, "633 nm": 51, "650 nm": 51}, "permittivity_at_633_nm": {"ε1": 4.0, "ε2": 19}, "interband_ε2": {"0.5 eV": 3.8, "0.75 eV": 5.6, "1 eV": 17, "1.25 eV": 24, "1.5 eV": 29, "2 eV": 19, "3 eV": 14, "5 eV": 8.7}, "colour_CIELAB": {"L*": 76, "a*": 1, "b*": 2, "C*": 2}, "sunlight_absorbed_by_an_opaque_piece_percent": 49, "daylight_through_a_10_nm_film_percent": 25, "width_of_hyperbolic_range_eV": 0.0, "absorption_of_a_small_sphere_in_water_um2_per_um3": {"400 to 700 nm": 14, "700 to 1350 nm": 4.3}, "mean_interband_ε2_from_800_to_2500_nm": 16}, "structure": {"cell": {"a": 4.238, "c": 8.939}, "sites": [["La", "2g", 0, 0, 0.2516], ["Ga", "1c", "1/3", "2/3", 0], ["Ga", "1d", "1/3", "2/3", 0.5], ["Ga", "1e", "2/3", "1/3", 0], ["Si", "1f", "2/3", "1/3", 0.5]], "relaxed_in": "r²SCAN", "starting_structure": "a calculated one, made by putting other elements into a structure from the Materials Project or the Crystallography Open Database and relaxing it with the learned potential PET-OMat"}, "ground_state": {"method": "r²SCAN", "program": "dft", "energy_above_hull_meV_per_atom": 13, "magnetic_order": "none"}, "notes_on_the_results": {"notes": ["The free electrons' plasma energy is 3.83 eV (4.1 across c and 3.1 along c). The plasmon is given for light polarised across c, where the crystal conducts best. That polarisation's ε₁ first rises through zero at 0.73 eV, but with an ε₂ of 11 that is too damped to count as a plasmon. The lowest zero that is sharp, or has little loss, is the plasmon at 13.23 eV.", "Up to 8 eV, the mean ε₂ of the transitions between bands has a local peak of 29 at 1.5 eV. For light polarised across c, the ε₂ of the transitions between bands is already over 1 at 0.3 eV, the lowest energy that is looked at, so no onset is given. A clear window, in which it stays under 1 just above the plasmon, is looked for only where the plasmon lies under 5 eV.", "At 633 nm, by axis, ε is 7.6 + 19i across c and −3.2 + 20i along c. Depending on the polarisation, it reflects 48% across c and 57% along c, a contrast of 9 points.", "The absorption of a small sphere of it in water has no strong, clear peak between 0.5 and 5 eV, but rises to 57 μm² per μm³ by 5 eV. The sphere's plasmon needs ε₁ near −3.5 and a small ε₂.", "From 2.59 eV to 4.17 eV, ε₁ is negative for one polarisation and positive for another, and that is the widest of several such stretches. But to count as hyperbolic it has to be larger in size than ε₂ in both, and no such range is 0.05 eV wide. Within that stretch it comes nearest at 3.08 eV, where ε is −2.7 + 15i across c and 4.6 + 9.7i along c.", "The remaining notes are on the crystal's structure and ground state.", "The crystal lies 13 meV per atom above another structure of this formula, one from Alexandria in space group Pmm2."]}, "run_times": {"this_property": ["r²SCAN single point with independent-particle optics (6 atoms, 500 k-points, 97 bands, k·p interpolation between the k-points): 98 s on 4 vCPUs (Intel Xeon)."]}}